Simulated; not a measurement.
{"formula": "C24H22Cl2CoN6O2", "space_group": "P-1", "property": "effective masses", "method": {"name": "r²SCAN+rVV10 without spin–orbit coupling or phonons, as the bare bands' conductivity masses, averaged over each edge's carriers at 300 K", "program": "The DFT code and BoltzTraP2 26.3.1", "known_error": "We have no test on magnets or on bands as narrow as its electrons' and holes', whose masses depend strongly on the functional, and whose real carriers often hop as small polarons."}, "notes": ["A carrier's mass is the harmonic mean over directions.", "The distance to the next band is the least at one k-point, among the states within 0.1 eV of the edge.", "A density-of-states mass is that of one band with both spins which would hold as many carriers.", "The moments are held in their order, which a real crystal may have lost at 300 K. Another order, even of nearly the same energy, can halve or double a heavy mass.", "Values are capped at 50 mₑ. A heavier mass is only rough, and the interpolation's noise can make it far too light.", "Coordinates of k are in the reciprocal axes of the conventional cell.", "The remaining notes are on the crystal's structure and ground state.", "Without a U, the gap in r²SCAN+rVV10 of a compound with moments on an open d shell can be several times too narrow.", "r²SCAN+rVV10 can choose the wrong magnetic order, or give one to a crystal that really has none."], "caution": "Some of these results are doubtful; see the notes after them.", "structure": {"cell": {"a": 7.754, "b": 8.623, "c": 8.824, "alpha": 85.66, "beta": 80.07, "gamma": 82.42}, "sites": [["Co", "1a", 0, 0, 0], ["C", "2i", 0.0994, 0.1198, 0.6542], ["C", "2i", 0.1308, 0.6747, 0.8582], ["C", "2i", 0.1983, 0.1873, 0.5261], ["C", "2i", 0.2036, 0.6919, 0.0963], ["C", "2i", 0.2007, 0.5181, 0.8539], ["C", "2i", 0.2732, 0.535, 0.1043], ["C", "2i", 0.2724, 0.446, 0.9789], ["C", "2i", 0.3369, 0.0746, 0.7805], ["C", "2i", 0.3474, 0.4807, 0.2478], ["C", "2i", 0.3751, 0.1992, 0.5265], ["C", "2i", 0.4449, 0.1385, 0.657], ["C", "2i", 0.4939, 0.2707, 0.3944], ["O", "2i", 0.3518, 0.5747, 0.345], ["N", "2i", 0.1318, 0.7616, 0.9779], ["N", "2i", 0.1643, 0.0667, 0.7825], ["N", "2i", 0.4127, 0.3283, 0.2624], ["H", "2i", 0.0373, 0.8946, 0.3455], ["H", "2i", 0.0708, 0.7347, 0.7643], ["H", "2i", 0.1375, 0.2273, 0.4263], ["H", "2i", 0.1999, 0.4538, 0.7531], ["H", "2i", 0.2091, 0.7638, 0.1897], ["H", "2i", 0.326, 0.3234, 0.9768], ["H", "2i", 0.3887, 0.0284, 0.8834], ["H", "2i", 0.3803, 0.2491, 0.1957], ["H", "2i", 0.3941, 0.8168, 0.6425], ["H", "2i", 0.4175, 0.859, 0.3361], ["H", "2i", 0.4539, 0.6323, 0.5633], ["Cl", "2i", 0.2183, 0.0618, 0.1462]], "relaxed_in": "r²SCAN+rVV10", "starting_structure": "a measured one from the Crystallography Open Database"}, "values": {"electron_mass_mₑ": 40, "electron_masses_by_direction_mₑ": {"at 13° from the normal to the ac plane": 16, "at 12° from a": "over 50", "at 2° from the normal to the ab plane": "over 50"}, "electron_density_of_states_mass_mₑ": 8.7, "effective_density_of_conduction_states_at_300_K_per_cm3": 6.5e+20, "conduction_bottom_at": "zone-boundary point k = (0, 0.5, 0)", "distance_to_the_next_conduction_band_of_its_spin_eV": 0.48, "distance_to_the_conduction_bottom_of_the_other_spin_eV": 0.53, "hole_mass_mₑ": "over 50", "hole_masses_by_direction_mₑ": {"at 4° from the normal to the ab plane": "over 50", "at 2° from a": "over 50", "normal to the ac plane": "over 50"}, "hole_density_of_states_mass_mₑ": 13, "effective_density_of_valence_states_at_300_K_per_cm3": 1.2e+21, "valence_top_at": "zone-boundary point k = (0.5, 0, 0.5)", "distance_to_the_next_valence_band_of_its_spin_eV": 0.03, "distance_to_the_valence_top_of_the_other_spin_eV": 0.32}, "ground_state": {"method": "r²SCAN+rVV10", "program": "dft", "energy_above_hull_meV_per_atom": 202, "magnetic_order": "ferromagnetic", "kind_of_order_is_decided_in_this_method": false}, "notes_on_the_results": {"notes": ["Electrons, whose edge lies at the zone-boundary point k = (0, 0.5, 0): 16.1 mₑ at 13° from the normal to the ac plane, 86 at 12° from a and 1000 at 2° from the normal to the ab plane, with a harmonic mean of 40.2. Their density-of-states mass, that of one band with both spins which would hold as many carriers as all their valleys do, is 8.73 mₑ. At the edge's own wavevector, the next band of its spin lies 0.63 eV higher. Among the states within 0.1 eV of the edge, that vertical distance falls to about 0.48 eV. The other spin's edge lies about 0.53 eV higher.", "Holes, whose edge lies at the zone-boundary point k = (0.5, 0, 0.5): 94 mₑ at 4° from the normal to the ab plane, 180 at 2° from a and 1200 normal to the ac plane, with a harmonic mean of 180. Their density-of-states mass, that of one band with both spins which would hold as many carriers as all their valleys do, is 13.1 mₑ. At the edge's own wavevector, the next band of its spin lies 0.08 eV lower. Among the states within 0.1 eV of the edge, that vertical distance falls to about 0.03 eV. The other spin's edge lies about 0.32 eV lower.", "HSE06 puts the valence top at zone-boundary point k = (0, 0, 0.5), so the holes' masses may differ from these.", "The gap of these bands, 1.64 eV, is well under HSE06's, 3.77, but HSE06 can overstate the gaps of such compounds, so either may be the nearer.", "The remaining notes are on the crystal's structure and ground state.", "Its volume ends 6% smaller than in the measured structure from which it began. The calculation leaves out thermal and zero-point expansion.", "The magnetic order is undecided, since the lowest states are too close to rank with confidence. The spins lie 7.8 Å or more apart and hardly couple, so they would be paramagnetic at all but the lowest temperatures."]}, "run_times": {"this_property": ["r²SCAN+rVV10 single point with band energies, 4 runs (57 atoms, 90 k-points, spin-polarised): from 84 s (bands at 60 k-points) to 3.1 min (bands at 320 k-points) on 16 vCPUs (AMD EPYC), summing to 9.5 min.", "BoltzTraP2, band interpolation and Boltzmann transport (57 atoms, 4 bands, 76 irreducible k-points): 2 s on 4 vCPUs (Intel Xeon).", "Together these used 2.5 vCPU-hours."]}}